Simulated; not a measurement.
{"formula": "Al2SiO4(OH)2", "space_group": "Pnma", "property": "relaxed structure and ground state", "method": {"name": "r²SCAN", "program": "VASP 6.6.1", "in_general": "The crystal is relaxed with density functional theory in VASP, a plane-wave PAW code, using r²SCAN, a meta-GGA functional, with spin. DFT starts from a learned potential's guess (PET-MAD or PET-OMat) where that lies near the starting structure, and from the starting structure too where the guess goes far. A few collinear magnetic orders are tried wherever a moment survives, and the relaxation keeps the starting symmetry unless such an order lowers it. All this is at 0 K, for perfectly ordered crystals, without zero-point energy, spin–orbit coupling, a Hubbard U or long-range dispersion forces. VASP gives the energies, forces and stresses, and our own optimiser moves the atoms and the cell, with the stress corrected for the finite cutoff.", "caveats": ["The real crystal has each H in one of two places at random. This is an ordered model of it."]}, "values": {"volume_Å3_per_atom": 8.09, "density_g_per_cm3": 3.36, "formation_energy_eV_per_atom": -2.617, "cohesive_energy_eV_per_atom": 5.65, "band_gap_eV": 6.36, "least_direct_gap_eV": 6.36, "magnetic_order": "none"}, "structure": {"cell": {"a": 8.952, "b": 8.521, "c": 4.668}, "sites": [["Al", "8d", 0.1299, 0.0807, 0.0956], ["H", "8d", 0.2215, 0.1352, 0.5533], ["Si", "4c", 0.439, 0.25, 0.8983], ["O", "4c", 0.0298, 0.25, 0.2954], ["O", "4c", 0.2542, 0.25, 0.9318], ["O", "8d", 0.0077, 0.595, 0.2125], ["O", "8d", 0.2483, 0.5625, 0.9072]], "relaxed_in": "r²SCAN", "starting_structure": "a calculated one from the Open Quantum Materials Database", "before_relaxation": {"space_group": "Pnma", "cell": {"a": 8.948, "b": 8.479, "c": 4.662}, "sites": [["Al", "8d", 0.1298, 0.0802, 0.0974], ["H", "8d", 0.2211, 0.1383, 0.5615], ["Si", "4c", 0.4392, 0.25, 0.9004], ["O", "4c", 0.0276, 0.25, 0.2897], ["O", "4c", 0.2531, 0.25, 0.9283], ["O", "8d", 0.0061, 0.5933, 0.2162], ["O", "8d", 0.2482, 0.5652, 0.9115]]}}, "notes_on_the_results": {"notes": ["Relaxed Al₂SiO₄(OH)₂: space group Pnma, 44 atoms in the primitive cell, 8.09 Å³ per atom, 3.36 g/cm³", "Neighbours: Al has 6 O at 1.82 to 1.98 Å [AlO₆ octahedron, angles 84 to 100°]. H has 1 O at 0.96 Å, and faces 1 O at 2.04 Å (O–H···O 152°). Si has 4 O (1 at 1.64, 2 at 1.65 and 1 at 1.66 Å) [SiO₄ tetrahedron, angles 106 to 114°]. O1, O2 and O3 have 1 Si at 1.64 to 1.66 Å and 2 Al at 1.90 to 1.98 Å. O4 has 1 H at 0.96 Å and 2 Al at 1.82 and 1.84 Å (Al–O–Al 141°). The shortest Al–Al distance is 2.85 Å and Al–Si 3.21 Å.", "Formation energy: −2.617 eV per atom, from fcc Al (space group Fm-3m), H₂ molecules, Si (space group Fd-3m) and O₂ molecules.", "Magnetism: no moments survive from a start with parallel spins.", "Band gap (r²SCAN): 6.36 eV, direct, at Γ."]}, "run_times": {"this_calculation": ["The learned potential PET-MAD, first guess at the structure, which DFT may not use (44 atoms): 22 s on 4 vCPUs (AMD EPYC).", "VASP, r²SCAN single point (44 atoms, 16 k-points, spin-polarised, light settings): 11 min on 4 vCPUs (AMD EPYC).", "VASP, r²SCAN single point (44 atoms, 60 k-points): 5.9 min on 16 vCPUs (AMD EPYC).", "The learned potential PET-OMat, finite-difference Hessian to precondition DFT's relaxation (44 atoms): 14 s on 4 vCPUs (Intel Xeon).", "VASP, r²SCAN relaxation (44 atoms, 16 k-points, 4 steps): 11 min on 16 vCPUs (AMD EPYC).", "VASP, r²SCAN single point with band energies (44 atoms, 24 k-points, bands at 62 k-points): 14 min on 16 vCPUs (AMD EPYC).", "Together these used 9.1 vCPU-hours."]}}